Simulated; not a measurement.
{"material": "bilayer CaI₂", "family": "bilayers of layered halides, oxides and other crystals", "design": {"layer": "CaI2"}, "joint": "bilayer CaI₂", "method": "Two layers in vacuum, at 0 K, with their atoms and lattice relaxed in r²SCAN+rVV10 (PAW, 500 eV, and 700 eV for the lattice). They are also pressed up to 1.2 Å closer and relaxed again, and the lower minimum is kept. Stiffnesses are those between the layers' centres of mass, with each plane of atoms free to move as a whole, and that for shear is the mean of two directions. The parted layers keep the joint's lattice. Where a crystal has two unlike gaps that alternate, only one is calculated. Band gaps are found on a k-mesh, where any spin–orbit shift is r²SCAN's, and any shift to HSE06 is interpolated from a mesh that may be coarser. Energies and forces have no spin–orbit coupling or dipole correction. No other stacking, magnetic order or charge-density wave is sought.", "check_against_measurements": {"summary": "The gap was compared with those of 43 bulk crystals (Crystallography Open Database), 36 of them with halogens outermost. On the 40 that gave a value it was 0.02 Å too wide on average, and 0.11 Å off in a change between two of them, against 1.0 Å for predicting none. Only three had gaps under 2 Å, which came out about 0.16 Å too narrow, and without them the error is 0.09 Å against 0.46. All but one had at most 8 atoms in a layer's cell, as only half of the list does. The comparison leaves out hydroxides, which are unchecked, and five layers with pnictogens outermost that had been compared earlier, one of which was 1.1 Å wider than its bulk crystal. The stiffnesses were compared with 13 crystals' each, nearly all from a bulk crystal's elastic constants or vibrations, which needn't be a bilayer's. A change in the shear stiffness was off by a factor of 2.3, against 2.7 for predicting none, and one in the normal stiffness by a factor of 2.6, which is no better than predicting none. Without that same pnictogen the factors are 1.5 and 1.9. The work of separation is unchecked.", "properties": {"gap between the layers": {"bar": "met", "least_change_taken_as_resolved": "0.35 Å"}}, "failed": {"normal stiffness": "an error in a change of 0.96 in the logarithm, against a bar of 0.25 and 0.88 for predicting no change"}}, "start": "The layers began as they lie in a crystal whose cell was measured, of space group 164 (the Crystallography Open Database's entry 9009097; Wyckoff, Crystal Structures, volume 1, 1963). Their gap began at 3.48 Å. Once relaxed, they were pressed 1.2 Å closer and relaxed again, which led to the same energy, within 0.002 J/m².", "spins": "The calculation has no spin polarisation.", "k_mesh": [14, 14], "values": {"normal_stiffness_GPa_per_nm": 27.9, "breathing_mode_per_cm": 23.5, "breathing_mode_share_of_rigid_motion": 0.99, "shear_stiffness_GPa_per_nm": 8.0, "shear_modes_per_cm": [12.6, 12.6], "gap_between_outermost_nuclei_angstrom": 3.449, "nearest_atoms": "I–I", "nearest_distance_angstrom": 4.31, "work_of_separation_J_per_m2": 0.159, "rigid_pull_angstrom_and_J_per_m2": [[-0.369, 0.0291], [-0.189, 0.0064], [-0.009, 0.0], [0.171, 0.0037], [0.351, 0.0132], [0.531, 0.0256], [0.711, 0.0389], [0.891, 0.0521], [1.071, 0.0644]], "one_layer_as_it_lies_in_the_joint": {"method": "HSE06 plus r²SCAN's spin–orbit shift", "band_gap_eV": 4.66}, "bilayer": {"method": "HSE06 plus r²SCAN's spin–orbit shift", "band_gap_eV": 4.58}}, "structure_before_relaxing": {"lattice_angstrom": [[4.48, 0.0, 0.0], [-2.24, 3.8798, 0.0], [0.0, 0.0, 25.92]], "symbols": ["Ca", "I", "I", "Ca", "I", "I"], "positions_angstrom": [[0.0, 0.0, 9.48], [2.24, 1.293, 7.74], [0.0, 2.587, 11.22], [0.0, 0.0, 16.44], [2.24, 1.293, 14.7], [0.0, 2.587, 18.18]], "layer": [0, 0, 0, 1, 1, 1]}, "structure": {"lattice_angstrom": [[4.4683, 0.0, 0.0], [-2.2342, 3.8697, 0.0], [0.0, 0.0, 25.92]], "symbols": ["Ca", "I", "I", "Ca", "I", "I"], "positions_angstrom": [[0.0, 0.0, 9.468], [2.234, 1.29, 7.695], [0.0, 2.58, 11.24], [0.0, 0.0, 16.461], [2.234, 1.29, 14.689], [0.0, 2.58, 18.234]], "layer": [0, 0, 0, 1, 1, 1]}, "run_times": ["r²SCAN+rVV10 relaxation of the lattice in the DFT code, 2 runs (6 atoms): 68 to 153 s each on 4 vCPUs (AMD EPYC).", "r²SCAN+rVV10 relaxation, 3 runs (3 to 6 atoms): 8 to 13 s each on 4 vCPUs (AMD EPYC).", "r²SCAN+rVV10 single points, 6 runs (6 atoms): 59 to 409 s each on 4 vCPUs (AMD EPYC).", "r²SCAN+rVV10 band edges, 4 runs (3 to 6 atoms): 4 to 10 s each on 16 vCPUs (AMD EPYC, Intel Xeon).", "r²SCAN spin–orbit band edges, 2 runs (3 to 6 atoms): 16 to 21 s each on 16 vCPUs (AMD EPYC).", "HSE06 band edges, 2 runs (3 to 6 atoms): 12 to 30 s each on 16 vCPUs (AMD EPYC)."]}